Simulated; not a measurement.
{"formula": "YNbFe2", "space_group": "P4/mmm", "property": "plasma frequency and Fermi velocity", "method": {"name": "r²SCAN", "program": "The DFT code and BoltzTraP2 26.3.1", "known_error": "In our tests on 28 metals, its plasma frequencies missed the measured ones by 13% in the median and were mostly too high, most of all in the magnets Fe and FeSn, at 1.7 and 2.6 times the measured."}, "notes": ["BoltzTraP2 interpolated the bands from 840 irreducible k-points. The sums over the Fermi surface are at 300 K, without spin–orbit coupling, averaged over magnetic domains. The plasma frequency is Drude's, unscreened. All electrons are taken to have one mean free path λ, which isn't calculated. Correlations that make electrons heavier are left out.", "These are the figures of the magnetic order that is given, and can change much with that order.", "The remaining notes are on the crystal's structure and ground state.", "r²SCAN puts the magnetic metals Cr, Fe and Co too low in energy beside many of their compounds, so one that has been made can seem unstable, most of all where that element is among its competing phases.", "r²SCAN can give a metal moments that are too large, or that the real one lacks, and can choose the wrong order."], "caution": "The crystal's structure or ground state is in some doubt; see the notes after the results.", "values": {"plasma_frequency_eV": 2.09, "rms_fermi_velocity_1e5_m_per_s": 1.88, "resistivity_times_mean_free_path_1e-16_ohm_m2": 23.4, "lowest_plasma_frequency_eV": 1.92, "highest_plasma_frequency_eV": 2.18, "resistivity_times_mean_free_path_along_best_axis_1e-16_ohm_m2": 21.4, "resistivity_times_mean_free_path_along_worst_axis_1e-16_ohm_m2": 28.8}, "structure": {"cell": {"a": 3.293, "c": 6.621}, "sites": [["Y", "1a", 0, 0, 0], ["Nb", "1b", 0, 0, 0.5], ["Fe", "2h", 0.5, 0.5, 0.308]], "relaxed_in": "r²SCAN", "starting_structure": "a calculated one from the Alexandria database"}, "ground_state": {"method": "r²SCAN", "program": "dft", "energy_above_hull_meV_per_atom": 199, "magnetic_order": "antiferromagnetic", "kind_of_order_is_decided_in_this_method": false}, "notes_on_the_results": {"notes": ["The plasma frequency is 2.18 eV in the ab plane and 1.92 along c, with a root mean square of 2.09. On their own k-mesh, these sums have 0.85 states per eV and atom at the Fermi level.", "The resistivity times λ is 21.4 × 10⁻¹⁶ Ω m² in the ab plane and 28.8 along c, with a harmonic mean of 23.4.", "The remaining notes are on the crystal's structure and ground state.", "The magnetic order is undecided, since the lowest states are too close to rank with confidence.", "In its magnetic order, a distortion strains the crystal by up to 0.4% and shifts atoms by up to 0.02 Å, which is averaged out in the structure that is given."]}, "run_times": {"this_property": ["r²SCAN single point with band energies, 9 runs (16 atoms, 768 k-points, spin-polarised): from 82 s (bands at 280 k-points) to 4.5 min (bands at 320 k-points) on 16 vCPUs (Intel Xeon), summing to 22 min.", "BoltzTraP2, band interpolation and Boltzmann transport, 4 runs (16 atoms, 26 bands): from 4 s (56 irreducible k-points) to 8 s (840 irreducible k-points) on 4 vCPUs (Intel Xeon), summing to 21 s.", "Together these used 5.9 vCPU-hours."]}}